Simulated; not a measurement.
{"formula": "ReO2Cl3", "space_group": "Pnnm", "property": "phonon spectrum", "method": {"name": "harmonic phonons by finite displacements in r²SCAN+rVV10", "program": "The DFT code for the forces and phonopy 4.13 for the interpolation, with our own scripts for the force constants and sums", "known_error": "In our tests of r²SCAN on insulators without moments, the highest optical frequency at Γ, without any longitudinal shift, was typically 1.3% from the measured one (91 crystals) and the entropy at 298 K 1.2% (62), with nine in ten within about 6 and 4%, but one soft polar mode was 30% too low."}, "notes": ["The force constants are from frozen waves at 8 distinct wavevectors, on a superlattice that is at least 15 Å across.", "The LO–TO splitting is from Born charges and ε∞ found by perturbation theory with r²SCAN.", "The optical frequencies at Γ are without the shift of the longitudinal modes.", "The sums over the modes are given whether or not the crystal survives to each temperature, and leave out anharmonicity and thermal expansion.", "The low modes, which move whole molecules or free atoms against one another, weren't tested against measurement.", "An instability between the calculated wavevectors could be missed, as could a weak one to a uniform strain.", "The Debye temperature is that of a Debye spectrum with the same mean frequency, and can lie far from the usual one, which rests on the sound waves.", "The dispersion's lines are in the reciprocal axes of the conventional cell, and run from Γ up to the wave that doubles the primitive cell. A point with * is interpolated, which is least sure for the lowest branches, and can make a real mode imaginary. At ζ = 0 the longitudinal modes have their shift for that direction.", "Wavevectors q are in the reciprocal axes of the conventional cell.", "The values leave out spin–orbit coupling.", "The remaining notes are on the crystal's structure and ground state.", "In a crystal of molecules, the gap in r²SCAN+rVV10 was typically 35 to 45% narrower than by G₀W₀ in our tests."], "values": {"has_imaginary_modes": false, "highest_frequency_cm-1": 1038, "optical_frequencies_at_gamma_cm-1": [32, 36, 40, 45, 50, 55, 60, 68, 69, 89, 90, 91, 92, 96, 104, 109, 114, 120, 122, 130, 130, 131, 131, 134, 142, 164, 165, 178, 186, 188, 191, 209, 211, 212, 215, 233, 241, 250, 251, 259, 262, 266, 274, 278, 279, 280, 284, 295, 301, 362, 362, 370, 372, 378, 382, 383, 384, 388, 389, 390, 390, 989, 989, 1001, 1005, 1024, 1026, 1028, 1035], "highest_longitudinal_frequency_at_gamma_cm-1": 1038, "frequencies_at_zone_boundary_cm-1": {"q = (1/2, 0, 1/2)": [18, 18, 30, 30, 42, 42, 52, 52, 55, 55, 64, 64, 90, 90, 90, 90, 106, 106, 109, 109, 122, 122, 127, 127, 131, 131, 139, 139, 163, 163, 182, 182, 190, 190, 209, 209, 215, 215, 236, 236, 250, 250, 260, 260, 270, 270, 281, 281, 292, 292, 294, 294, 367, 367, 367, 367, 380, 380, 388, 388, 388, 388, 392, 392, 989, 989, 1005, 1005, 1025, 1025, 1031, 1031], "q = (0, 0, 1/2)": [24, 24, 31, 31, 42, 42, 43, 43, 60, 60, 61, 61, 85, 85, 95, 95, 102, 102, 112, 112, 122, 122, 126, 126, 133, 133, 138, 138, 163, 163, 182, 182, 193, 193, 211, 211, 217, 217, 236, 236, 250, 250, 260, 260, 269, 269, 278, 278, 288, 288, 294, 294, 366, 366, 367, 367, 381, 381, 385, 385, 387, 387, 389, 389, 989, 989, 1009, 1009, 1025, 1025, 1032, 1032], "q = (0, 1/2, 0)": [24, 24, 30, 30, 51, 51, 51, 51, 56, 56, 68, 68, 87, 87, 94, 94, 99, 99, 104, 104, 112, 112, 128, 128, 133, 133, 141, 141, 167, 167, 186, 186, 190, 190, 212, 212, 213, 213, 244, 244, 251, 251, 260, 260, 266, 266, 275, 275, 285, 285, 304, 304, 362, 362, 371, 371, 379, 379, 386, 386, 389, 389, 390, 390, 995, 995, 997, 997, 1027, 1027, 1036, 1036], "q = (1/2, 0, 0)": [26, 26, 30, 30, 38, 38, 47, 47, 59, 59, 62, 62, 84, 84, 91, 91, 107, 107, 108, 108, 124, 124, 129, 129, 130, 130, 139, 139, 163, 163, 182, 182, 189, 189, 213, 213, 213, 213, 235, 235, 250, 250, 260, 260, 270, 270, 282, 282, 292, 292, 303, 303, 364, 364, 367, 367, 381, 381, 387, 387, 389, 389, 402, 402, 989, 989, 1003, 1003, 1025, 1025, 1032, 1032], "q = (1/2, 1/2, 1/2)": [31, 31, 33, 33, 45, 45, 50, 50, 58, 58, 70, 70, 89, 89, 95, 95, 99, 99, 100, 100, 116, 116, 128, 128, 129, 129, 140, 140, 165, 165, 185, 185, 191, 191, 212, 212, 213, 213, 240, 240, 250, 250, 260, 260, 266, 266, 281, 281, 284, 284, 305, 305, 366, 366, 368, 368, 378, 378, 387, 387, 387, 387, 394, 394, 996, 996, 998, 998, 1029, 1029, 1030, 1030], "q = (0, 1/2, 1/2)": [35, 35, 42, 42, 43, 43, 47, 47, 55, 55, 69, 69, 89, 89, 94, 94, 97, 97, 101, 101, 119, 119, 126, 126, 130, 130, 137, 137, 165, 165, 186, 186, 192, 192, 212, 212, 215, 215, 243, 243, 250, 250, 260, 260, 265, 265, 275, 275, 287, 287, 301, 301, 366, 366, 367, 367, 380, 380, 385, 385, 388, 388, 388, 388, 997, 997, 998, 998, 1029, 1029, 1031, 1031], "q = (1/2, 1/2, 0)": [39, 39, 39, 39, 42, 42, 43, 43, 57, 57, 70, 70, 90, 90, 91, 91, 97, 97, 97, 97, 123, 123, 129, 129, 129, 129, 139, 139, 166, 166, 186, 186, 190, 190, 212, 212, 212, 212, 238, 238, 250, 250, 260, 260, 266, 266, 283, 283, 285, 285, 309, 309, 365, 365, 366, 366, 381, 381, 387, 387, 388, 388, 397, 397, 995, 995, 997, 997, 1030, 1030, 1030, 1030]}, "dispersion_cm-1": {"(ζ, 0, 0)": {"ζ = 0": [0, 0, 0, 32, 36, 40, 45, 50, 55, 60, 68, 69, 90, 91, 91, 92, 96, 104, 109, 114, 120, 122, 130, 130, 131, 131, 134, 142, 164, 165, 178, 186, 188, 191, 211, 212, 214, 215, 233, 242, 250, 251, 259, 262, 266, 274, 279, 280, 284, 295, 301, 305, 362, 362, 370, 372, 379, 382, 384, 388, 389, 390, 390, 407, 989, 989, 1001, 1005, 1025, 1026, 1028, 1035], "ζ = 1/4*": [15, 16, 21, 34, 38, 38, 44, 53, 55, 55, 66, 68, 87, 87, 90, 92, 101, 105, 108, 114, 118, 126, 128, 130, 131, 131, 136, 141, 163, 164, 179, 185, 188, 190, 211, 213, 214, 214, 233, 239, 250, 250, 259, 262, 267, 273, 280, 283, 284, 295, 302, 305, 362, 364, 367, 370, 380, 382, 385, 388, 389, 390, 395, 406, 989, 989, 1002, 1004, 1025, 1026, 1029, 1034], "ζ = 1/2": [26, 26, 30, 30, 38, 38, 47, 47, 59, 59, 62, 62, 84, 84, 91, 91, 107, 107, 108, 108, 124, 124, 129, 129, 130, 130, 139, 139, 163, 163, 182, 182, 189, 189, 213, 213, 213, 213, 235, 235, 250, 250, 260, 260, 270, 270, 282, 282, 292, 292, 303, 303, 364, 364, 367, 367, 381, 381, 387, 387, 389, 389, 402, 402, 989, 989, 1003, 1003, 1025, 1025, 1032, 1032]}, "(0, ζ, 0)": {"ζ = 0": [0, 0, 0, 32, 36, 40, 45, 50, 55, 60, 68, 69, 89, 91, 91, 92, 96, 104, 109, 114, 120, 122, 130, 130, 131, 131, 142, 145, 164, 165, 178, 186, 188, 191, 209, 211, 213, 215, 241, 248, 250, 251, 259, 262, 266, 274, 278, 279, 280, 284, 299, 301, 362, 362, 370, 372, 379, 382, 383, 386, 389, 390, 390, 391, 989, 989, 1001, 1005, 1024, 1028, 1035, 1038], "ζ = 1/4*": [13, 15, 31, 33, 44, 44, 46, 51, 53, 60, 63, 72, 86, 90, 93, 95, 99, 101, 105, 111, 116, 116, 129, 130, 132, 132, 141, 143, 165, 166, 181, 187, 189, 191, 210, 211, 213, 214, 242, 246, 250, 251, 259, 262, 265, 270, 276, 277, 282, 285, 301, 303, 362, 362, 370, 371, 378, 381, 384, 386, 389, 389, 390, 391, 991, 991, 999, 1002, 1025, 1028, 1035, 1037], "ζ = 1/2": [24, 24, 30, 30, 51, 51, 51, 51, 56, 56, 68, 68, 87, 87, 94, 94, 99, 99, 104, 104, 112, 112, 128, 128, 133, 133, 141, 141, 167, 167, 186, 186, 190, 190, 212, 212, 213, 213, 244, 244, 251, 251, 260, 260, 266, 266, 275, 275, 285, 285, 304, 304, 362, 362, 371, 371, 379, 379, 386, 386, 389, 389, 390, 390, 995, 995, 997, 997, 1027, 1027, 1036, 1036]}, "(0, 0, ζ)": {"ζ = 0": [0, 0, 0, 32, 36, 40, 45, 50, 55, 60, 68, 69, 89, 91, 91, 92, 96, 104, 109, 114, 120, 122, 130, 130, 131, 131, 134, 142, 164, 165, 178, 186, 191, 193, 209, 211, 212, 222, 233, 241, 250, 251, 259, 262, 266, 274, 278, 279, 280, 284, 295, 301, 362, 362, 370, 372, 379, 382, 383, 384, 388, 389, 390, 390, 989, 989, 1005, 1014, 1024, 1026, 1028, 1035], "ζ = 1/4*": [13, 17, 23, 32, 40, 41, 42, 51, 55, 56, 67, 67, 87, 87, 93, 95, 98, 107, 107, 115, 120, 123, 126, 129, 132, 133, 135, 140, 163, 164, 179, 185, 192, 193, 210, 212, 213, 221, 234, 240, 250, 251, 260, 262, 267, 272, 278, 278, 282, 288, 293, 299, 363, 364, 369, 370, 379, 382, 384, 385, 387, 388, 390, 390, 989, 989, 1006, 1013, 1024, 1026, 1029, 1034], "ζ = 1/2": [24, 24, 31, 31, 42, 42, 43, 43, 60, 60, 61, 61, 85, 85, 95, 95, 102, 102, 112, 112, 122, 122, 126, 126, 133, 133, 138, 138, 163, 163, 182, 182, 193, 193, 211, 211, 217, 217, 236, 236, 250, 250, 260, 260, 269, 269, 278, 278, 288, 288, 294, 294, 366, 366, 367, 367, 381, 381, 385, 385, 387, 387, 389, 389, 989, 989, 1009, 1009, 1025, 1025, 1032, 1032]}}, "density_of_states": {"bin_width_cm-1": 100, "percent_of_modes": [24, 23, 23, 19, 0, 0, 0, 0, 0, 4, 8]}, "mean_frequency_cm-1": 288, "mean_frequency_by_element_cm-1": {"Re": 163, "O": 482, "Cl": 200}, "debye_temperature_of_the_mean_frequency_K": 552, "widest_gap_cm-1": 582, "branch_groups": [{"branches": 12, "range_cm-1": [0, 73], "kinetic_energy_percent": {"Re": 50, "Cl": 39, "O": 11}}, {"branches": 16, "range_cm-1": [84, 145], "kinetic_energy_percent": {"Cl": 64, "O": 20, "Re": 17}}, {"branches": 2, "range_cm-1": [163, 167], "kinetic_energy_percent": {"Cl": 83, "Re": 13}}, {"branches": 4, "range_cm-1": [178, 193], "kinetic_energy_percent": {"Cl": 89, "O": 10}}, {"branches": 4, "range_cm-1": [209, 222], "kinetic_energy_percent": {"Cl": 61, "O": 23, "Re": 16}}, {"branches": 4, "range_cm-1": [233, 251], "kinetic_energy_percent": {"Cl": 97}}, {"branches": 10, "range_cm-1": [259, 309], "kinetic_energy_percent": {"O": 65, "Cl": 27}}, {"branches": 4, "range_cm-1": [362, 372], "kinetic_energy_percent": {"O": 63, "Cl": 35}}, {"branches": 8, "range_cm-1": [378, 407], "kinetic_energy_percent": {"Cl": 69, "O": 20, "Re": 11}}, {"branches": 4, "range_cm-1": [989, 1014], "kinetic_energy_percent": {"O": 90}}, {"branches": 4, "range_cm-1": [1024, 1038], "kinetic_energy_percent": {"O": 94}}], "zero_point_energy_meV_per_atom": 53.5, "vibrational_free_energy_meV_per_atom": {"50 K": 53, "100 K": 48, "200 K": 31, "298 K": 4, "600 K": -116, "1000 K": -331}, "vibrational_entropy_J_per_K_mol_atoms": {"50 K": 4.7, "100 K": 11.3, "200 K": 22.0, "298 K": 29.8, "600 K": 45.3, "1000 K": 57.5}, "isochoric_heat_capacity_J_per_K_mol_atoms": {"50 K": 6.7, "100 K": 12.5, "200 K": 18.3, "298 K": 20.7, "600 K": 23.4, "1000 K": 24.3}, "isochoric_specific_heat_at_298_K_J_per_g_K": 0.382, "mean_on_site_force_constant_N_per_m": {"Re": 833, "O": 345, "Cl": 109}, "rms_displacement_along_one_axis_at_298_K_Å": {"Re": 0.133, "O": 0.167, "Cl": 0.158}, "rms_displacement_along_one_axis_at_0_K_Å": {"Re": 0.038, "O": 0.07, "Cl": 0.061}, "rms_displacement_by_axis_at_298_K_Å": {"Re": {"a": 0.138, "b": 0.113, "c": 0.147}, "O": {"a": 0.18, "b": 0.155, "c": 0.167}, "Cl": {"a": 0.151, "b": 0.149, "c": 0.173}}}, "structure": {"cell": {"a": 8.002, "b": 8.091, "c": 7.603}, "sites": [["Re", "4g", 0.0726, 0.2428, 0], ["O", "8h", 0.1071, 0.3645, 0.1756], ["Cl", "4e", 0, 0, 0.2131], ["Cl", "4g", 0.2094, 0.7234, 0], ["Cl", "4g", 0.3288, 0.1231, 0]], "relaxed_in": "r²SCAN+rVV10", "starting_structure": "a calculated one from the Materials Project"}, "ground_state": {"method": "r²SCAN+rVV10", "program": "dft", "energy_above_hull_meV_per_atom": 2, "magnetic_order": "none"}, "notes_on_the_results": {"notes": ["The zone's boundary is listed only where a wave doubles the cell. The softest mode there has 58% of its kinetic energy on Re, 31% on Cl and 11% on O."]}, "run_times": {"this_property": ["r²SCAN+rVV10 single point, 94 runs: from 16 s (24 atoms, 4×4×4 k-mesh) to 2.0 min (48 atoms, 32 k-points) on 16 vCPUs, summing to 70 min.", "r²SCAN DFPT permittivity and Born charges with their ground state (24 atoms, 36 k-points, further k-points of its own for the field's response): 26 s on 16 vCPUs (Intel Xeon).", "phonopy, phonon spectrum and thermal properties from given force constants (24 atoms): 3 s on 4 vCPUs (AMD EPYC).", "phonopy, phonon density of states from given force constants (24 atoms): 2 s on 4 vCPUs (AMD EPYC).", "phonopy, phonon dispersion from given force constants (24 atoms): 1 s on 4 vCPUs (AMD EPYC).", "Together these used 19 vCPU-hours."]}}